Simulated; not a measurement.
{"formula": "Mn13Fe3O32", "space_group": "C2/m", "property": "orbital make-up of the electronic states", "method": {"name": "r²SCAN+U (U = 1.7 eV on Mn and 2.5 eV on Fe), with Löwdin's projections of the states", "program": "our DFT code", "known_error": "In our tests on eleven compounds of Cr to Ni, VASP's U, which acts on other orbitals than our DFT code's, gave the d states 1 to 9 points more of the valence edge, in one made the lowest empty state another band's, and moved the d states' centre up by up to 0.4 eV and the anion's p down by up to 0.6 in the five where those were compared, while another choice of orbitals often changes a share by 10 to 60% of itself."}, "notes": ["Our DFT code projects the states on free atoms' orbitals, made orthogonal by Löwdin's method, and our own script averages over energy, so counts and shares are approximate.", "A shell's centre is the mean energy of the middle 80% of its filled states, over all its element's atoms, and its marks are the means around their 10% and 90% points. Its count includes its share of the bonds, so a formally empty shell has one too.", "What a shell has below the lowest energy that is counted, as in the 2s bands of N, O and F, is left out, so its count can be short.", "Energies are from the valence-band top, and states are counted down to −12 eV. A shell may have gaps between its marks, so its centre is a mean and needn't be a level. Weight in a distant band can pull a mark far out, and the centre too.", "The U lowers the filled states of the shell that it acts on and raises the empty ones, so these figures depend on its size.", "The shares of the highest filled and the lowest empty state are means over any states that are degenerate with them. Those within 0.3 eV can differ, since a flatter band nearby can outweigh that state.", "The rest of the states lies in shells that aren't named, such as most elements' outer s, or in no orbital, as between the atoms. Most metals' empty p shells aren't projected on, so their neighbours' counts and shares take in part of that weight.", "The remaining notes are on the crystal's structure and ground state.", "In our tests on oxides, the gap in r²SCAN with a U missed measured ones by 0.5 eV on average, and was about as often too wide as too narrow.", "r²SCAN+U can choose the wrong magnetic order, or give one to a crystal that really has none."], "caution": "The crystal's structure or ground state is in some doubt; see the notes after the results.", "values": {"filled_shells": {"Mn 3d": {"electrons_per_atom": 4.8, "centre_eV": -3.85, "lower_mark_eV": -5.9, "upper_mark_eV": -1.3}, "Fe 3d": {"electrons_per_atom": 5.9, "centre_eV": -3.72, "lower_mark_eV": -6.2, "upper_mark_eV": -0.5}, "O 2p": {"electrons_per_atom": 4.8, "centre_eV": -2.86, "lower_mark_eV": -5.3, "upper_mark_eV": -0.7}}, "shares_within_0.3_eV_of_the_valence_band_top_percent": {"O 2p": 65, "Fe 3d": 25, "Mn 3d": 8, "the rest": 1}, "shares_within_0.3_eV_of_the_conduction_band_bottom_percent": {"O 2p": 42, "Fe 3d": 37, "Mn 3d": 15, "the rest": 6}, "shares_of_the_highest_filled_state_percent": {"Fe 3d": 59, "O 2p": 38, "Mn 3d": 1, "the rest": 1}, "shares_of_the_lowest_empty_state_percent": {"Fe 3d": 41, "O 2p": 40, "Mn 3d": 12, "the rest": 7}, "other_spins_edge_below_the_valence_band_top_eV": 0.17, "other_spins_edge_above_the_conduction_band_bottom_eV": 0.22, "top_and_bottom_have_opposite_spins": true}, "structure": {"cell": {"a": 11.37, "b": 11.41, "c": 9.89, "beta": 125.5}, "sites": [["Mn", "2a", 0, 0, 0], ["Mn", "4f", 0.25, 0.25, 0.5], ["Mn", "4i", 0.2509, 0, 0.0008], ["Mn", "8j", 0.2513, 0.1252, 0.2506], ["Mn", "8j", 0.2501, 0.1249, 0.7502], ["Fe", "2b", 0, 0.5, 0], ["Fe", "4h", 0, 0.2495, 0.5], ["O", "4i", 0.1329, 0, 0.236], ["O", "4i", 0.1462, 0, 0.7646], ["O", "4i", 0.3553, 0, 0.2368], ["O", "4i", 0.3671, 0, 0.7638], ["O", "8j", 0.1327, 0.1107, 0.0146], ["O", "8j", 0.1306, 0.3902, 0.0135], ["O", "8j", 0.1311, 0.14, 0.5138], ["O", "8j", 0.1305, 0.3595, 0.5132], ["O", "8j", 0.1325, 0.2497, 0.736], ["O", "8j", 0.1463, 0.2498, 0.2641]], "relaxed_in": "r²SCAN+U (U = 1.7 eV on Mn and 2.5 eV on Fe)", "starting_structure": "a calculated one from the Materials Project"}, "ground_state": {"method": "r²SCAN+U", "program": "our DFT code", "energy_above_hull_meV_per_atom": 120, "magnetic_order": "ferromagnetic"}, "notes_on_the_results": {"notes": ["The remaining notes are on the crystal's structure and ground state.", "The electrons with a U may settle in several states, and this is the lowest that a search found in this cell."]}, "run_times": {"this_property": ["Our DFT code, r²SCAN+U single point with density of states (48 atoms, 48 k-points, 448-point k-mesh for the density of states, spin-polarised): 12 min on 16 vCPUs (Intel Xeon)."]}}